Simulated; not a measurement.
{"formula": "Cs2Pd3(P2O7)2", "space_group": "Cmc2_1", "property": "spin–orbit splittings at the band edges", "method": {"name": "r²SCAN with spin–orbit coupling", "program": "dft", "known_error": "In our tests on 11 semiconductors with no atom heavier than tellurium, r²SCAN's split-off energies were typically 5% under the measured ones (in Carrier and Wei, arXiv:cond-mat/0403409), while its gaps are usually too narrow, and its spin splittings have had only one test against measurement (Sakano et al., arXiv:1205.3005)."}, "notes": ["The bands, and so the gap, were made self-consistent with spin–orbit coupling, with no atom moved.", "Coordinates of k are in the reciprocal axes of the conventional cell.", "The remaining notes are on the crystal's structure and ground state.", "In our tests on compounds of Rh, Ir, Pd, Pt or Au with oxygen or a halogen, the gap in r²SCAN was typically 30 to 50% narrower than HSE06's, which may itself be too wide."], "caution": "Some of these results are doubtful; see the notes after them.", "structure": {"cell": {"a": 7.63, "b": 14.351, "c": 14.378}, "sites": [["Cs", "4a", 0, 0.0726, 0], ["Cs", "4a", 0, 0.2183, 0.2662], ["Pd", "4a", 0, 0.1062, 0.6903], ["Pd", "4a", 0, 0.3681, 0.6616], ["Pd", "4a", 0, 0.3792, 0.9275], ["P", "8b", 0.1864, 0.2119, 0.5389], ["P", "8b", 0.1866, 0.4877, 0.2958], ["O", "4a", 0, 0.218, 0.4854], ["O", "4a", 0, 0.4359, 0.2843], ["O", "8b", 0.1799, 0.0904, 0.7911], ["O", "8b", 0.1795, 0.2827, 0.9616], ["O", "8b", 0.1893, 0.1204, 0.5928], ["O", "8b", 0.1911, 0.4699, 0.8934], ["O", "8b", 0.1995, 0.2987, 0.6002], ["O", "8b", 0.2019, 0.4411, 0.7176]], "relaxed_in": "r²SCAN", "starting_structure": "a measured one from the Crystallography Open Database"}, "values": {"r²SCAN_gap_without_the_coupling_eV": 1.93, "r²SCAN_gap_with_the_coupling_eV": 1.89, "valence_top_at": "near k = (0, 0.83, 0)", "conduction_bottom_at": "near k = (0, 0.42, 0)", "valence_spin_splitting_meV": 7, "valence_spin_splitting_coefficient_α_eV_Å": 0.05, "conduction_spin_splitting_meV": 5}, "ground_state": {"method": "r²SCAN", "program": "dft", "energy_above_hull_meV_per_atom": 0, "magnetic_order": "none"}, "notes_on_the_results": {"notes": ["r²SCAN's gap with the coupling, 1.89 eV, is well under HSE06's with spin–orbit coupling, 3.55, which can make the spin splittings many times too large.", "Without the coupling, neither edge is a threefold level that lies clear of the other bands, so no split-off energy is given.", "Spins at the valence edge: the band's two branches lie 7.2 meV apart. The edge lies 0.073 Å⁻¹ from the zone-boundary point k = (0, 1, 0), where time reversal makes them meet, and 2.7 meV higher than the band there. Near that point they part by 2αk, with a linear coefficient α of 0.05 eV Å along [0 1 0] and next to nothing across it. The spins keep mostly to one axis, along [1 0 0]. Their component along it makes up 100% of their squared length, with each direction of k weighted by its splitting squared. Rashba's pattern makes up 46% of the spins' squared length, with the same weights.", "Spins at the conduction edge: the band's two branches lie 4.8 meV apart. The edge lies 0.182 Å⁻¹ from Γ, where time reversal makes them meet, and 9.9 meV lower than the band there. That is more than the splitting, so the edge has been moved by something else, and no linear coefficient describes it."]}, "run_times": {"this_property": ["r²SCAN+SOC single point with band energies (46 atoms, 18 k-points, with a search for the band edges over many further k-points): 4.3 min on 16 vCPUs (AMD EPYC)."]}}